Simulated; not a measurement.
{"formula": "La3AlTiS7", "space_group": "P6_3", "property": "relaxed structure and formation energy", "method": {"name": "r²SCAN", "program": "dft", "known_error": "On compounds other than oxides and halides in our tests, it missed measured formation enthalpies by 0.06 eV per atom and volumes by 1.6% on average. Its competing phases and elements may have used any of our builds. Put on one zero, their energies agreed within 0.13 meV per atom in nine of ten, but about one magnetic run in fifty ended in another state."}, "notes": ["A learned potential took the relaxation's first steps, and DFT finished it. No distortion of lower symmetry was looked for, except any that an order of spins or orbitals brings, so the crystal may be unstable against one.", "The hull is built from a list of measured and predicted phases of these elements, in the same method. Most of those were relaxed by a learned potential and then loosely by DFT, which in a few left the potential's cell as it was.", "In our tests the cohesive energies of 22 transition metals missed by 0.4 eV per atom on average, and a compound carries its elements' errors in proportion.", "A label such as S1 counts that element's sites, in the structure's order.", "Our list of phases has no other structure of this formula, so none was compared.", "r²SCAN can choose the wrong magnetic order, or give one to a crystal that really has none."], "caution": "Some of these results are doubtful; see the notes after them.", "structure": {"cell": {"a": 10.115, "c": 6.29}, "sites": [["La", "6c", 0.1485, 0.3773, 0], ["Al", "2b", "1/3", "2/3", 0.424], ["Ti", "2a", 0, 0, 0.324], ["S", "2b", "1/3", "2/3", 0.7794], ["S", "6c", 0.0921, 0.2276, 0.5766], ["S", "6c", 0.0994, 0.5765, 0.2812]], "relaxed_in": "r²SCAN", "before_relaxation": {"source": "a calculated one from the Materials Project", "space_group": "P6_3", "cell": {"a": 10.412, "c": 5.837}, "sites": [["La", "6c", 0.1296, 0.3729, 0], ["Al", "2b", "1/3", "2/3", 0.4154], ["Ti", "2a", 0, 0, 0.26], ["S", "2b", "1/3", "2/3", 0.793], ["S", "6c", 0.0789, 0.2295, 0.5115], ["S", "6c", 0.1053, 0.591, 0.271]]}}, "values": {"formation_energy_eV_per_atom": -2.136, "energy_above_hull_meV_per_atom": 0, "cohesive_energy_eV_per_atom": 5.53, "band_gap_eV": 0.22, "gap_is_direct": false, "least_direct_gap_eV": 0.27, "density_g_per_cm3": 4.27, "volume_Å3_per_atom": 23.22, "magnetic_order": "ferromagnetic", "kind_of_order_is_decided_in_this_method": false, "net_moment_μB_per_formula_unit": 2.0, "dimensions_of_bonding": 3, "is_polar": true, "nearest_neighbours_Å": {"Al–S": 2.24, "Ti–S": 2.54, "La–S": 2.9}, "neighbours": {"La": "7 S at 2.90 to 3.09 Å and 1 Ti at 3.51 Å [1 more S at 3.86 Å]", "Al": "4 S (1 at 2.24 and 3 at 2.25 Å) [AlS₄ tetrahedron, angles 105 to 113°]", "Ti": "6 S (3 at 2.54 and 3 at 2.56 Å), 2 Ti at 3.15 Å and 3 La at 3.51 Å [TiS₆ octahedron, angles 86 to 94°]", "S1": "1 Al at 2.24 Å and 3 La at 2.92 Å", "S2": "2 Ti at 2.54 and 2.56 Å (76° apart) and 3 La (1 at 2.92 and 2 at 2.97 Å)", "S3": "1 Al at 2.25 Å and 3 La (1 at 2.90, 1 at 2.99 and 1 at 3.09 Å)"}, "shortest_distances_of_other_pairs_Å": {"La–Al": 3.7}, "lowest_mixture_of_other_formulas": [{"formula": "La9Al5S21", "space_group": "R3", "share_of_atoms": 0.583, "formation_energy_eV_per_atom": -2.112, "structure_is_from": "the Materials Project"}, {"formula": "La2S3", "space_group": "Pnma", "share_of_atoms": 0.25, "formation_energy_eV_per_atom": -2.517, "structure_is_from": "the Materials Project"}, {"formula": "TiS", "space_group": "P-6m2", "share_of_atoms": 0.167, "formation_energy_eV_per_atom": -1.651, "structure_is_from": "the Materials Project"}], "energy_above_that_mixture_meV_per_atom": 0}, "notes_on_the_results": {"notes": ["Another state ties with parallel spins, which are shown by convention.", "The crystal's relaxation moved far from the starting structure.", "Through its 7 S, La shares a face with 1 Ti, edges with 4 La, 1 Al and 1 Ti, and corners with 6 La, 2 Al and 1 Ti. Through its 4 S, Al shares edges with 3 La, and corners with 6 La. Through its 6 S, Ti shares faces with 3 La and 2 Ti, edges with 3 La, and corners with 3 La.", "The formation energy is relative to double hcp La, fcc Al, ω-Ti (lower in r²SCAN than its usual form) and orthorhombic S₈.", "The magnetic order is undecided, since the lowest states are too close to rank with confidence.", "A distortion to a lower symmetry strains the crystal by up to 0.5% and shifts atoms by up to 0.05 Å, which is averaged out in the structure that is given.", "The band gap is indirect, from a point near k = (0.49, 0, 0.41) to a point near k = (0.02, 0.02, 0.34). Both edges of the gap belong to the majority spin. The least direct gap within one spin lies at a point near k = (0.46, 0.02, 0.37). Here k is in the reciprocal axes of the conventional cell.", "Calculated moments can open a gap as narrow as this crystal's in one that is really a metal, as r²SCAN's do in TaSe₂, though a real gap may also be wider."]}, "run_times": {"relaxation_and_ground_state": ["The learned potential PET-MAD, first guess at the structure, which DFT may not use (24 atoms): 17 s on 4 vCPUs (AMD EPYC).", "r²SCAN single point (24 atoms, 36 k-points, spin-polarised): 69 s on 4 vCPUs (AMD EPYC).", "r²SCAN single point, 26 runs: from 11 s (24 atoms, 112 k-points, light settings) to 2.6 min (48 atoms, 48 k-points, spin-polarised) on 16 vCPUs, summing to 25 min.", "r²SCAN relaxation, 9 runs (spin-polarised): from 24 s (24 atoms, 96 k-points, 4 steps) to 5.3 min (48 atoms, 36 k-points, 11 steps) on 16 vCPUs (AMD EPYC), summing to 16 min.", "r²SCAN single point, 4 runs (spin-polarised, light settings): from 55 s (48 atoms, 4×4×4 k-mesh) to 1.7 min (24 atoms, 112 k-points) on 16 vCPUs, summing to 5.1 min.", "r²SCAN single point with band energies, 3 runs (24 atoms, 80 k-points, spin-polarised): from 76 s (bands at 59 k-points) to 2.4 min (bands at 105 k-points) on 16 vCPUs (AMD EPYC), summing to 5.0 min.", "Together these used 14 vCPU-hours."]}}